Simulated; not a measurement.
{"guest": "In", "face": "Rh(100)", "about": "In in place of Rh, from the face inwards. That bears on whether it gathers at the face of a growing film of Rh, or is buried in it.", "method": "Plane-wave PAW DFT in VASP 6.6.1, with its usual datasets at 450 eV. rev-vdW-DF2 made the structures, from the proposals of the learned potential PET-MAD. RPBE, BEEF-vdW and r²SCAN+rVV10 are single points on those, with all lengths scaled to each one's own lattice. The face is an ideal one, in a small cell with no other defect, and energies are electronic unless they say otherwise. The slab is Rh48, 9.4 Å thick with its lowest 16 atoms held, in a cell of 0.58 nm² by 23 Å. Its k-mesh is 3×3 for structures and 5×5 for energies, which are extrapolated from a Gaussian smearing of 0.2 eV, and have a dipole correction. The slab's runs have no spin, and each state was tested for a magnet from one start in rev-vdW-DF2. Against rev-vdW-DF2's, lengths are +1.2% in RPBE, +1.2% in BEEF-vdW, -0.3% in r²SCAN+rVV10. The guest is counted from InH3 less 3/2 H2, in the gas, and the atom that it replaces from solid Rh.", "search": "One Rh atom was replaced in each of 3 of its planes. At each site, PET-MAD relaxed 32 starts up to 1.5 Å off the site, and DFT the lowest one or two that stayed within 2.4 Å of it and left the other atoms on theirs. Any structure in which whole planes of the film had slid was set aside, even if lower, since these values are for the unfaulted film. The guest may be lower between the atoms, on top of the face, or where a neighbour has filled the site, none of which is sought here, and nor is any barrier.", "known_errors": ["Our check against measurements, mostly quoted ones, had only lone atoms in pure metals, with no halogen and only two on a lattice site. It added the interstitials' zero-point energies. For the deepest H's energy against the enthalpy of solution in the bulk, in 14 cases (H), rev-vdW-DF2 was off by a mean 0.11 eV (24% of their mean size), and by 21% in the changes between them, which met our mark. The first figure is 42% in RPBE, 52% in BEEF-vdW and 23% in r²SCAN+rVV10. For the face's state against the deepest, beside the enthalpy of segregation, in 15 cases (C, S, Si and H), rev-vdW-DF2 was off by a mean 0.29 eV (23% of their mean size), and by 56% in the changes between them, which missed our mark. The first figure is 25% in RPBE, 25% in BEEF-vdW and 30% in r²SCAN+rVV10. Those on a lattice site were off by 0.70 eV (50%) and 0.75 eV (79%), against measurements that we had marked beforehand as weak.", "In random samples, the differences between a case's states and tops moved by a mean 0.01 eV (1% of their mean size) and at most 0.10 eV, in 174 cases, with two more k-points each way in rev-vdW-DF2. Lone atoms' formation energies then moved by a mean 0.01 eV (1% of their mean size) and at most 0.14 eV, in 171 cases. The Bader charges' grid wasn't tested.", "Our DFT code, a second code with its own datasets, differed on the energies between states and tops by a mean 0.02 eV (1% of their mean size) and at most 0.14 eV, in 122 cases, and in r²SCAN+rVV10 by a mean 0.02 eV (1% of their mean size) and at most 0.15 eV, in 122 cases. It didn't repeat the formation energies.", "On lattice sites, a larger slab moved those differences in rev-vdW-DF2 by a mean 0.11 eV (13% of their mean size) and at most 0.53 eV, in 18 cases, and the formation energies by a mean 0.09 eV (5% of their mean size) and at most 0.59 eV, in 20 cases.", "Between the atoms, a larger slab moved those differences in rev-vdW-DF2 by a mean 0.08 eV (4% of their mean size) and at most 0.37 eV, in 9 cases, and the formation energies by a mean 0.05 eV (4% of their mean size) and at most 0.20 eV, in 9 cases.", "With three times the starts, on the same potential, 1 of 119 states and 1 of 15 tops were new or over 0.05 eV lower."], "sites": [{"site_under_the_outermost_atoms_Å": 0.0, "the_guest_lies": "in the site", "formation_energy_eV": {"rev-vdW-DF2": -3.84, "RPBE": -3.26, "BEEF-vdW": -3.62, "r²SCAN+rVV10": -3.96, "range": "0.70 eV, 19% of their mean size", "signs": "agree"}, "energy_over_that_at_3.7_Å_eV": {"rev-vdW-DF2": -1.6, "RPBE": -1.4, "BEEF-vdW": -1.37, "r²SCAN+rVV10": -1.58, "range": "0.23 eV, 15% of their mean size", "signs": "agree"}, "in_rev-vdW-DF2": {"move_off_the_site_Å": 0.49, "height_over_the_clean_face's_outermost_atoms_Å": 0.49, "nearest_neighbours_Å": {"Rh": [2.78, 2.78, 2.79, 2.79, 2.98, 2.98, 2.98, 2.98]}, "bader_charge_e": 0.53, "largest_move_of_a_film_atom_Å": 0.05, "it_and_its_neighbours_Å": "In 0.00 0.00 0.49; Rh 1.94 1.94 0.00; Rh 1.94 -1.94 0.00; Rh -1.94 1.94 0.00; Rh -1.94 -1.94 0.00; Rh 1.89 0.00 -1.82; Rh 0.00 1.90 -1.82; Rh 0.00 -1.90 -1.82; Rh -1.90 0.00 -1.82"}}, {"site_under_the_outermost_atoms_Å": 1.8, "the_guest_lies": "in the site", "formation_energy_eV": {"rev-vdW-DF2": -2.27, "RPBE": -1.89, "BEEF-vdW": -2.34, "r²SCAN+rVV10": -2.45, "range": "0.56 eV, 25% of their mean size", "signs": "agree"}, "energy_over_that_at_3.7_Å_eV": {"rev-vdW-DF2": -0.03, "RPBE": -0.04, "BEEF-vdW": -0.09, "r²SCAN+rVV10": -0.07, "range": "0.06 eV, of values near zero", "signs": "too near zero to tell"}, "in_rev-vdW-DF2": {"move_off_the_site_Å": 0.03, "height_over_the_clean_face's_outermost_atoms_Å": -1.8, "nearest_neighbours_Å": {"Rh": [2.71, 2.71, 2.71, 2.71, 2.73, 2.73, 2.73, 2.73, 2.75, 2.75, 2.75, 2.75]}, "bader_charge_e": 0.77, "largest_move_of_a_film_atom_Å": 0.1, "it_and_its_neighbours_Å": "In 0.00 0.00 -1.80; Rh 0.00 -1.94 0.09; Rh 1.94 0.00 0.09; Rh 0.00 1.94 0.09; Rh -1.94 0.00 0.09; Rh 1.93 1.93 -1.80; Rh 1.93 -1.93 -1.80; Rh -1.93 1.93 -1.80; Rh -1.93 -1.93 -1.80; Rh 0.00 1.94 -3.76; Rh 1.94 0.00 -3.76; Rh 0.00 -1.94 -3.76; Rh -1.94 0.00 -3.76"}}, {"site_under_the_outermost_atoms_Å": 3.7, "the_guest_lies": "in the site", "formation_energy_eV": {"rev-vdW-DF2": -2.24, "RPBE": -1.86, "BEEF-vdW": -2.25, "r²SCAN+rVV10": -2.39, "range": "0.53 eV, 24% of their mean size", "signs": "agree"}, "in_rev-vdW-DF2": {"move_off_the_site_Å": 0.02, "height_over_the_clean_face's_outermost_atoms_Å": -3.71, "nearest_neighbours_Å": {"Rh": [2.75, 2.75, 2.75, 2.75, 2.75, 2.75, 2.75, 2.75, 2.75, 2.75, 2.75, 2.75]}, "bader_charge_e": 0.7, "largest_move_of_a_film_atom_Å": 0.09, "it_and_its_neighbours_Å": "In 0.00 0.00 -3.71; Rh 1.93 0.00 -5.67; Rh 0.00 -1.93 -5.67; Rh 0.00 1.93 -5.67; Rh -1.93 0.00 -5.67; Rh 1.95 -1.95 -3.71; Rh -1.95 -1.95 -3.71; Rh 1.95 1.95 -3.71; Rh -1.95 1.95 -3.71; Rh -1.92 0.00 -1.74; Rh 0.00 1.92 -1.74; Rh 0.00 -1.92 -1.74; Rh 1.92 0.00 -1.74"}}], "run_times": ["rev-vdW-DF2 single points on a crystal at several volumes in VASP (1 atoms): 361 s on 16 vCPUs (AMD EPYC).", "RPBE single points on a crystal at several volumes in VASP (1 atoms): 28 s on 16 vCPUs (Intel Xeon).", "BEEF-vdW single points on a crystal at several volumes in VASP (1 atoms): 242 s on 16 vCPUs (Intel Xeon).", "r²SCAN+rVV10 single points on a crystal at several volumes in VASP (1 atoms): 82 s on 16 vCPUs (AMD EPYC).", "a search with the learned potential PET-MAD, 4 runs (48 atoms): 43 to 75 s each on 16 vCPUs (AMD EPYC).", "rev-vdW-DF2 relaxation of a slab in VASP, with the learned potential PET-MAD choosing the steps, 5 runs (48 atoms): 660 to 1,058 s each on 16 vCPUs (AMD EPYC, Intel Xeon).", "rev-vdW-DF2 single point on a slab in VASP, with Bader's charges by critic2, 4 runs (48 atoms): 719 to 1,049 s each on 16 vCPUs (AMD EPYC, Intel Xeon).", "RPBE, BEEF-vdW and r²SCAN+rVV10 single points on a slab in VASP, 4 runs (48 atoms): 4,822 to 5,974 s each on 16 vCPUs (AMD EPYC).", "rev-vdW-DF2 test for spin in VASP, 4 runs (48 atoms): 1,965 to 4,755 s each on 16 vCPUs (AMD EPYC, Intel Xeon).", "rev-vdW-DF2 relaxation of a molecule, and its single points in four functionals, in VASP, 2 runs (2 to 4 atoms): 132 to 344 s each on 16 vCPUs (AMD EPYC)."]}